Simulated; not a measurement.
{"material": "amorphous SiO₂/largely crystalline HfO₂ with an oxide layer of Zr, at 10.9×10¹⁴ cations/cm²", "family": "thinner and thicker dipole layers between amorphous silica and largely crystalline hafnia", "design": {"dopant": "Zr", "codopant": null, "share": 50, "cations": 12}, "added_cations_1e14_per_cm2": {"Zr": 10.88}, "method": "Learned potentials made this structure. NEP89 quenched the two films, and PET-MAD relaxed them, and then, with every mass set to 25 u, melted the middle of the stack at 5000 K, held it at 3200 K for 4.5 ps, cooled it to 1400 K in 9 ps and then to 100 K, and relaxed it. r²SCAN at 500 eV (PAW, Γ point, dipole correction) then relaxed it for up to 12 steps, towards 0.12 eV/Å. Atoms tagged 0 stayed where the potentials put them, and those tagged 2 moved as one body. The undoped stacks' and crystalline oxides' values were calculated beforehand in the DFT code, with the same PAW files. A threshold shift is the vacuum step of a blank, which is the same stack with a layer of HfO₂, less this stack's. The blank's layer has as many cations as this one. What HSE06 adds to the blank is taken from a blank with eight. No cell was tested for whether bonds still join the silica to the hafnia.", "check_against_measurements": "At this dose the method failed its check. With La, Al and Y, mean shifts from the blank were 0.37 V off, where predicting no shift gives 0.29, though the three came out in the measured order. From the stack with no layer, which wasn't the check's zero, they were 0.20 V off. The measured values were interpolated or scaled from other doses, and the other elements and quantities are unchecked at this one. No measured shift was compared for Zr.", "limits": "There is no silicon channel, gate metal or fixed charge, and the layer was put at the interface by hand. The potentials have no explicit long-range electrostatics. PET-MAD's energies favour large dipoles more than r²SCAN's do, so it probably exaggerates differences between layers. The slab's free faces can set its gap. The melt's height is fixed by an assumed volume for each oxide, which the added thickness mostly repeats.", "note": "This is one small glass. Its step scatters from glass to glass by 0.6 to 1.2 V, depending on the layer, so only the mean of many is a prediction. A state's shares are as the DFT code divides it among the atoms, and another division would give other shares.", "zero_of_the_shifts": "The blank only adds HfO₂ to HfO₂, which should shift nothing, yet its vacuum step lies 0.41 ± 0.05 V from that of the stack with no layer, for an unknown cause. So the zero of these shifts is unsure by about that much, and those from the blank were mostly more negative than the measured ones. This layer's mean shift is negative from the blank and positive from the stack with no layer, so the calculation doesn't show which way it moves a threshold.", "threshold_shift_of_all_cells_V": {"mean": -0.118, "standard_error": 0.066, "cells": 128, "mean_from_the_stack_with_no_layer": 0.292}, "r2SCAN": {"vacuum_step_hafnia_less_silica_eV": 0.635, "slab_gap_eV": 3.687, "highest_filled_state_shares": {"O": 0.96, "Si": 0.0, "Hf": 0.04, "Zr": 0.0}, "lowest_empty_state_shares": {"O": 0.73, "Si": 0.24, "Hf": 0.0, "Zr": 0.03}, "threshold_shift_V": -2.362, "largest_force_left_eV_per_angstrom": 0.12, "dopants": {"Zr": {"effective_coordination_number": 5.11, "oxygen_bond_angstrom": 2.07, "share_of_its_oxygens_on_Si": 0.0, "share_of_its_oxygens_on_Hf": 0.63}}, "Si_O_Si_bridges": 48, "oxygens_on_one_Si": 0, "O_O_bonds": 0}, "structure_from_the_learned_potentials": {"cell_angstrom": [10.5, 10.5, 31.0], "elements": "O O O Si O Si Si Si Si O O O Si O O Si O O Si O Si O O Si O Si O Si O Si O O O O O Si O O Si O Si O O O O O O Si O O O O O O O Si O Si Si Si Si O Si O O O O O Si O O O O Hf O Hf Hf O O O O O O O O O Hf Hf O O O Hf O Hf O O O O Hf O Hf O O O Hf O Hf Hf O O O O Hf Hf Hf O Hf Hf O Hf O O O Hf Hf Hf O O O Hf O Hf O O O O O O O O Hf O O O O Zr O Zr Zr Zr O O O O O O O Zr O Zr O Zr O O Zr O O O O Zr Zr O O O O O O Zr O Zr", "tags": "101001111001011111000011000010001111110101010010000100011110101101010100221221221222211121211122222122112111212212211112111122121221112121111222111111111111111111111111111111111111", "positions_angstrom": [[2.963, 5.287, 10.233], [8.64, 5.703, 7.73], [2.2, 9.796, 9.377], [5.654, 4.928, 6.92], [6.681, 10.021, 9.03], [5.972, 0.946, 9.287], [0.704, 4.241, 12.047], [2.701, 6.278, 11.488], [1.641, 4.822, 9.392], [6.353, 4.644, 8.367], [8.553, 8.902, 7.612], [1.14, 2.762, 12.47], [1.719, 0.686, 8.711], [8.162, 0.874, 12.253], [7.905, 6.172, 12.063], [9.238, 10.29, 11.637], [4.616, 0.736, 10.17], [0.243, 0.284, 11.982], [2.967, 1.622, 6.142], [2.766, 3.223, 5.831], [8.082, 9.222, 9.109], [2.188, 3.916, 8.2], [7.914, 7.833, 9.951], [1.374, 1.403, 11.628], [8.873, 7.211, 5.583], [7.969, 4.474, 8.577], [9.904, 9.843, 5.571], [2.728, 4.519, 6.785], [9.704, 4.486, 12.532], [0.227, 0.651, 6.112], [0.451, 7.987, 6.952], [4.494, 1.259, 5.649], [7.331, 3.473, 12.297], [9.084, 10.158, 10.012], [8.374, 4.488, 10.124], [2.846, 8.345, 9.538], [1.402, 1.603, 10.013], [3.745, 7.862, 14.33], [8.563, 2.838, 6.189], [2.871, 1.076, 12.164], [8.208, 5.837, 6.159], [6.877, 1.902, 10.239], [2.876, 1.287, 7.736], [6.778, 2.296, 15.561], [8.455, 3.114, 7.803], [5.592, 3.574, 6.055], [1.416, 4.738, 18.12], [9.53, 8.482, 6.398], [0.432, 0.506, 7.728], [6.58, 5.996, 6.112], [1.726, 0.815, 5.45], [2.079, 7.638, 10.823], [4.114, 5.325, 7.046], [0.811, 6.047, 8.739], [7.326, 1.817, 5.774], [7.829, 7.701, 11.57], [4.356, 9.58, 12.26], [4.344, 0.604, 11.766], [4.805, 8.208, 11.564], [1.43, 6.865, 7.487], [7.01, 1.951, 11.852], [1.761, 5.754, 6.336], [8.318, 4.646, 11.731], [0.625, 4.173, 10.429], [8.563, 4.352, 5.503], [4.161, 6.76, 12.09], [5.712, 1.647, 7.887], [4.42, 8.31, 9.99], [5.797, 2.002, 6.316], [9.583, 8.444, 18.021], [2.737, 7.598, 8.117], [9.898, 2.016, 5.808], [8.114, 3.083, 23.737], [9.588, 10.082, 25.121], [3.787, 0.957, 15.553], [9.59, 3.082, 25.121], [1.751, 8.332, 24.018], [6.686, 8.396, 21.937], [0.384, 4.83, 25.489], [2.864, 6.582, 23.734], [4.216, 1.282, 21.684], [5.585, 6.584, 23.54], [8.443, 1.334, 25.55], [3.192, 4.832, 25.548], [8.112, 6.586, 23.738], [1.582, 9.802, 16.05], [5.271, 3.11, 21.398], [2.774, 8.353, 20.249], [0.383, 8.333, 25.492], [3.949, 10.088, 19.739], [5.584, 10.083, 23.54], [5.428, 10.069, 21.399], [1.448, 4.777, 21.855], [0.137, 6.53, 21.402], [0.337, 3.082, 23.533], [5.632, 1.332, 25.497], [2.866, 3.083, 23.733], [8.443, 8.335, 25.55], [4.338, 3.081, 25.124], [6.861, 7.052, 14.95], [7.001, 1.334, 24.025], [3.19, 1.333, 25.547], [4.22, 4.995, 21.338], [2.36, 0.996, 18.035], [7.003, 4.833, 24.024], [3.885, 2.947, 19.879], [5.431, 6.742, 21.452], [0.011, 10.08, 21.474], [0.335, 10.081, 23.535], [6.712, 4.816, 21.83], [0.335, 6.583, 23.535], [8.444, 4.835, 25.549], [8.133, 8.442, 19.603], [6.999, 8.334, 24.027], [1.753, 4.831, 24.018], [9.407, 1.309, 21.658], [2.905, 4.754, 16.741], [2.726, 1.322, 20.256], [9.405, 4.914, 21.703], [4.335, 10.082, 25.125], [1.43, 8.339, 21.893], [6.626, 3.059, 19.851], [1.396, 2.929, 20.03], [2.622, 4.613, 19.999], [1.752, 1.333, 24.018], [9.588, 6.583, 25.121], [9.452, 8.276, 21.213], [5.632, 4.832, 25.494], [1.46, 1.232, 21.906], [4.336, 6.581, 25.124], [5.587, 3.082, 23.54], [8.038, 1.374, 20.081], [9.577, 6.481, 16.381], [4.469, 7.309, 19.655], [3.19, 8.332, 25.546], [4.127, 8.413, 21.783], [0.383, 1.333, 25.489], [6.737, 1.35, 21.796], [6.926, 6.725, 20.019], [2.369, 3.213, 15.543], [0.009, 3.108, 21.455], [2.863, 10.083, 23.734], [8.112, 10.084, 23.737], [5.631, 8.332, 25.499], [8.486, 9.83, 15.692], [8.705, 1.236, 15.99], [5.463, 1.276, 18.12], [0.38, 6.523, 17.878], [2.773, 8.112, 16.014], [8.217, 7.888, 16.194], [3.897, 5.193, 18.481], [9.136, 3.149, 19.927], [10.261, 1.739, 14.839], [4.336, 8.653, 17.164], [1.745, 8.19, 18.115], [4.699, 3.522, 16.642], [6.823, 4.986, 18.1], [0.512, 9.923, 18.114], [9.538, 6.205, 19.499], [7.972, 4.846, 20.142], [6.896, 10.026, 19.905], [6.397, 2.988, 17.689], [7.03, 7.962, 17.792], [9.421, 10.346, 19.61], [4.103, 0.144, 17.481], [1.71, 5.468, 12.494], [4.797, 4.44, 13.989], [8.04, 1.801, 17.886], [8.869, 8.789, 12.214], [1.464, 1.438, 15.863], [4.833, 2.653, 14.921], [4.445, 6.184, 16.232], [6.331, 8.098, 12.016], [1.682, 6.558, 20.048], [10.424, 1.109, 17.218], [1.416, 10.025, 19.986], [5.53, 1.514, 12.525], [5.111, 6.408, 14.342], [1.794, 6.365, 16.154], [5.451, 6.582, 18.063]]}, "structure_after_r2SCAN": {"cell_angstrom": [10.5, 10.5, 31.0], "elements": "O O O Si O Si Si Si Si O O O Si O O Si O O Si O Si O O Si O Si O Si O Si O O O O O Si O O Si O Si O O O O O O Si O O O O O O O Si O Si Si Si Si O Si O O O O O Si O O O O Hf O Hf Hf O O O O O O O O O Hf Hf O O O Hf O Hf O O O O Hf O Hf O O O Hf O Hf Hf O O O O Hf Hf Hf O Hf Hf O Hf O O O Hf Hf Hf O O O Hf O Hf O O O O O O O O Hf O O O O Zr O Zr Zr Zr O O O O O O O Zr O Zr O Zr O O Zr O O O O Zr Zr O O O O O O Zr O Zr", "tags": "101001111001011111000011000010001111110101010010000100011110101101010100221221221222211121211122222122112111212212211112111122121221112121111222111111111111111111111111111111111111", "positions_angstrom": [[2.934, 5.332, 10.27], [8.64, 5.703, 7.73], [2.201, 9.792, 9.352], [5.654, 4.928, 6.92], [6.681, 10.021, 9.03], [5.954, 0.936, 9.292], [0.625, 4.224, 12.04], [2.592, 6.325, 11.52], [1.642, 4.824, 9.404], [6.353, 4.644, 8.367], [8.553, 8.902, 7.612], [1.013, 2.729, 12.487], [1.719, 0.686, 8.711], [8.196, 0.893, 12.156], [7.805, 6.187, 12.031], [9.249, 10.272, 11.616], [4.594, 0.67, 10.154], [0.269, 0.235, 11.981], [2.967, 1.622, 6.142], [2.766, 3.223, 5.831], [8.082, 9.222, 9.109], [2.188, 3.916, 8.2], [7.904, 7.825, 9.924], [1.366, 1.393, 11.638], [8.873, 7.211, 5.583], [7.969, 4.474, 8.577], [9.904, 9.843, 5.571], [2.728, 4.519, 6.785], [9.63, 4.514, 12.502], [0.227, 0.651, 6.112], [0.451, 7.987, 6.952], [4.494, 1.259, 5.649], [7.26, 3.47, 12.268], [9.121, 10.132, 9.985], [8.355, 4.493, 10.121], [2.814, 8.333, 9.554], [1.396, 1.591, 10.016], [2.516, 7.639, 14.438], [8.563, 2.838, 6.189], [2.891, 1.174, 12.157], [8.208, 5.837, 6.159], [6.845, 1.924, 10.208], [2.876, 1.287, 7.736], [5.563, 2.196, 15.809], [8.455, 3.114, 7.803], [5.592, 3.574, 6.055], [0.164, 4.658, 18.333], [9.53, 8.482, 6.398], [0.432, 0.506, 7.728], [6.58, 5.996, 6.112], [1.726, 0.815, 5.45], [1.974, 7.652, 10.798], [4.114, 5.325, 7.046], [0.811, 6.047, 8.739], [7.326, 1.817, 5.774], [7.775, 7.717, 11.546], [4.223, 9.574, 12.305], [4.336, 0.59, 11.763], [4.74, 8.207, 11.645], [1.43, 6.865, 7.487], [6.995, 1.933, 11.829], [1.761, 5.754, 6.336], [8.231, 4.66, 11.731], [0.623, 4.139, 10.417], [8.563, 4.352, 5.503], [3.994, 6.837, 12.243], [5.712, 1.647, 7.887], [4.36, 8.249, 10.06], [5.797, 2.002, 6.316], [8.37, 8.356, 18.214], [2.737, 7.598, 8.117], [9.898, 2.016, 5.808], [6.751, 3.0, 23.978], [8.225, 9.999, 25.363], [2.576, 0.869, 15.825], [8.226, 2.999, 25.363], [0.387, 8.249, 24.26], [5.346, 8.304, 22.19], [-0.98, 4.747, 25.731], [1.5, 6.499, 23.975], [2.89, 1.187, 21.922], [4.221, 6.501, 23.781], [7.079, 1.25, 25.792], [1.828, 4.749, 25.789], [6.749, 6.502, 23.979], [0.372, 9.702, 16.213], [3.969, 3.016, 21.635], [1.478, 8.269, 20.483], [-0.98, 8.25, 25.734], [2.681, 10.001, 19.958], [4.22, 9.999, 23.782], [4.134, 9.972, 21.638], [0.127, 4.702, 22.073], [-1.164, 6.451, 21.634], [-1.026, 2.998, 23.775], [4.269, 1.249, 25.738], [1.503, 2.999, 23.975], [7.08, 8.251, 25.792], [2.974, 2.998, 25.365], [5.71, 7.036, 15.053], [5.638, 1.25, 24.267], [1.827, 1.25, 25.788], [2.908, 4.914, 21.568], [1.102, 0.884, 18.26], [5.639, 4.75, 24.265], [2.588, 2.86, 20.116], [4.12, 6.661, 21.697], [-1.294, 9.991, 21.711], [-1.029, 9.998, 23.776], [5.389, 4.733, 22.066], [-1.028, 6.5, 23.776], [7.081, 4.752, 25.791], [6.899, 8.336, 19.788], [5.636, 8.251, 24.268], [0.39, 4.748, 24.26], [8.079, 1.205, 21.888], [1.68, 4.682, 16.995], [1.423, 1.241, 20.508], [8.094, 4.844, 21.94], [2.971, 9.999, 25.366], [0.102, 8.251, 22.121], [5.344, 2.98, 20.093], [0.101, 2.848, 20.268], [1.326, 4.527, 20.245], [0.388, 1.25, 24.259], [8.225, 6.5, 25.363], [8.137, 8.19, 21.436], [4.269, 4.749, 25.736], [0.121, 1.156, 22.134], [2.972, 6.498, 25.366], [4.224, 2.998, 23.781], [6.747, 1.264, 20.316], [8.358, 6.374, 16.598], [3.19, 7.247, 19.882], [1.827, 8.249, 25.787], [2.798, 8.327, 22.019], [-0.98, 1.25, 25.731], [5.405, 1.26, 22.015], [5.628, 6.646, 20.25], [1.181, 3.136, 15.788], [-1.299, 3.014, 21.692], [1.499, 10.0, 23.976], [6.748, 10.0, 23.979], [4.268, 8.249, 25.74], [7.276, 9.767, 15.91], [7.5, 1.17, 16.221], [4.254, 1.186, 18.386], [-0.84, 6.467, 18.101], [1.588, 8.044, 16.158], [7.023, 7.81, 16.394], [2.647, 5.109, 18.734], [7.84, 3.06, 20.181], [9.087, 1.623, 15.043], [3.135, 8.593, 17.31], [0.537, 8.145, 18.327], [3.495, 3.458, 16.908], [5.598, 4.894, 18.344], [-0.719, 9.853, 18.347], [8.255, 6.148, 19.72], [6.686, 4.768, 20.404], [5.64, 9.897, 20.154], [5.188, 2.9, 17.955], [5.821, 7.825, 17.973], [8.159, 10.251, 19.814], [2.888, 0.045, 17.78], [1.6, 5.471, 12.473], [3.72, 4.305, 14.199], [6.823, 1.713, 18.123], [8.842, 8.783, 12.188], [0.272, 1.336, 16.1], [3.626, 2.562, 15.226], [3.273, 6.086, 16.482], [6.294, 8.2, 11.944], [0.386, 6.485, 20.255], [9.207, 1.032, 17.431], [0.142, 9.943, 20.232], [5.568, 1.408, 12.464], [3.961, 6.272, 14.614], [0.603, 6.313, 16.401], [4.22, 6.485, 18.348]]}, "run_times": ["melt and quench of 2 cells with the learned potential PET-MAD, 64 runs (180 atoms): 3,702 to 5,894 s each on 4 vCPUs (AMD EPYC, Intel Xeon).", "r²SCAN relaxation, 128 runs (180 atoms): 91 to 1,520 s each on 16 vCPUs (AMD EPYC, Intel Xeon).", "HSE06 single point, 4 runs (180 atoms): 464 to 622 s each on 16 vCPUs (AMD EPYC)."]}